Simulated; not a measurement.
{"formula": "Ba2AlTe4", "space_group": "P2_1/m", "property": "phonon spectrum", "method": {"name": "harmonic phonons by finite displacements in r²SCAN+rVV10", "program": "Our DFT code for the forces and phonopy 4.13 for the interpolation, with our own scripts for the force constants and sums", "known_error": "In our tests of r²SCAN, 11 of 136 crystals with a measured structure had an imaginary mode, and in 7 crystals whose lowest mode was at 20i to 73i cm⁻¹, VASP's lay within 9 cm⁻¹ of it."}, "notes": ["The force constants are from frozen waves at 8 distinct wavevectors, on a superlattice that is at least 13 Å across.", "The electrons are smeared by 0.15 eV, which weakens any anomaly that comes from the Fermi surface.", "The zone's boundary is listed only where a wave doubles the cell.", "In a metal an imaginary mode can depend on the functional: in our test on a compound without moments, one of about 70i cm⁻¹ in r²SCAN was a real 75 in PBEsol.", "The k-points can move a metal's low modes far: in our tests a denser mesh raised one by half in one metal, and made a large imaginary one real in another.", "The dispersion's lines are in the reciprocal axes of the conventional cell, and run from Γ up to the wave that doubles the primitive cell. A point with * is interpolated, which is least sure for the lowest branches, and can make a real mode imaginary.", "A negative frequency is an imaginary one.", "Wavevectors q are in the reciprocal axes of the conventional cell.", "The values leave out spin–orbit coupling."], "caution": "Some of these results are doubtful; see the notes after them.", "values": {"has_imaginary_modes": true, "most_imaginary_frequency_cm-1": -106, "most_imaginary_at": "q = (0, 1/2, 1/2)", "highest_frequency_cm-1": 346, "optical_frequencies_at_gamma_cm-1": [38, 46, 47, 53, 53, 60, 63, 64, 67, 68, 71, 77, 77, 82, 83, 84, 85, 87, 87, 92, 94, 94, 96, 99, 101, 101, 106, 107, 107, 116, 121, 145, 146, 239, 240, 297, 327, 336, 338], "frequencies_at_zone_boundary_cm-1": {"q = (0, 1/2, 1/2)": [-106, -106, -64, -64, 44, 44, 49, 49, 57, 57, 57, 57, 68, 68, 72, 72, 75, 75, 79, 79, 85, 85, 90, 90, 94, 94, 96, 96, 99, 99, 101, 101, 109, 109, 141, 141, 225, 225, 315, 315, 338, 338], "q = (0, 1/2, 0)": [-106, -106, -59, -59, 40, 40, 43, 43, 51, 51, 63, 63, 69, 69, 71, 71, 77, 77, 80, 80, 83, 83, 90, 90, 93, 93, 94, 94, 98, 98, 105, 105, 109, 109, 141, 141, 226, 226, 316, 316, 336, 336], "q = (1/2, 1/2, 0)": [-105, -105, -66, -66, 45, 45, 47, 47, 57, 57, 63, 63, 65, 65, 71, 71, 76, 76, 76, 76, 85, 85, 91, 91, 96, 96, 97, 97, 100, 100, 103, 103, 107, 107, 141, 141, 225, 225, 317, 317, 336, 336], "q = (1/2, 1/2, 1/2)": [-105, -105, -64, -64, 42, 42, 50, 50, 56, 56, 61, 61, 63, 63, 71, 71, 78, 78, 81, 81, 85, 85, 90, 90, 92, 92, 96, 96, 101, 101, 102, 102, 107, 107, 140, 140, 226, 226, 316, 316, 337, 337], "q = (1/2, 0, 1/2)": [16, 29, 30, 38, 41, 46, 47, 48, 60, 63, 65, 66, 67, 70, 75, 79, 80, 84, 84, 87, 88, 88, 90, 91, 96, 97, 100, 102, 105, 105, 105, 106, 118, 119, 144, 146, 239, 242, 299, 305, 338, 345], "q = (0, 0, 1/2)": [26, 31, 32, 33, 43, 48, 52, 55, 57, 60, 63, 64, 66, 71, 76, 76, 79, 79, 85, 85, 85, 88, 88, 91, 96, 99, 102, 102, 102, 103, 105, 111, 117, 121, 145, 146, 238, 241, 299, 307, 336, 346], "q = (1/2, 0, 0)": [30, 37, 37, 38, 45, 46, 47, 50, 54, 60, 61, 62, 66, 70, 72, 75, 76, 80, 85, 86, 87, 91, 92, 96, 97, 98, 99, 101, 103, 105, 106, 109, 118, 124, 145, 146, 239, 242, 297, 316, 334, 339]}, "dispersion_cm-1": {"(ζ, 0, 0)": {"ζ = 0": [0, 0, 0, 38, 46, 47, 53, 53, 60, 63, 64, 67, 68, 71, 77, 77, 82, 83, 84, 85, 87, 87, 92, 94, 94, 96, 99, 101, 101, 106, 107, 107, 116, 121, 145, 146, 239, 240, 297, 327, 336, 338], "ζ = 1/4*": [18, 23, 25, 41, 44, 47, 51, 51, 56, 61, 62, 66, 69, 71, 73, 77, 80, 82, 85, 85, 87, 88, 94, 95, 96, 97, 99, 101, 101, 106, 106, 108, 118, 121, 145, 146, 239, 241, 296, 322, 335, 339], "ζ = 1/2": [30, 37, 37, 38, 45, 46, 47, 50, 54, 60, 61, 62, 66, 70, 72, 75, 76, 80, 85, 86, 87, 91, 92, 96, 97, 98, 99, 101, 103, 105, 106, 109, 118, 124, 145, 146, 239, 242, 297, 316, 334, 339]}, "(0, ζ, 0)": {"ζ = 0": [0, 0, 0, 38, 46, 47, 53, 53, 60, 63, 64, 67, 68, 71, 77, 77, 82, 83, 84, 85, 87, 87, 92, 94, 94, 96, 99, 101, 101, 106, 107, 107, 116, 121, 145, 146, 239, 240, 297, 327, 336, 338], "ζ = 1/4*": [-67, -60, 21, 22, 39, 47, 52, 53, 56, 57, 59, 59, 62, 69, 73, 74, 77, 79, 79, 80, 83, 89, 91, 91, 93, 93, 95, 97, 100, 101, 103, 107, 109, 110, 141, 142, 232, 232, 304, 325, 336, 337], "ζ = 1/2": [-106, -106, -59, -59, 40, 40, 43, 43, 51, 51, 63, 63, 69, 69, 71, 71, 77, 77, 80, 80, 83, 83, 90, 90, 93, 93, 94, 94, 98, 98, 105, 105, 109, 109, 141, 141, 226, 226, 316, 316, 336, 336]}, "(0, 0, ζ)": {"ζ = 0": [0, 0, 0, 38, 46, 47, 53, 53, 60, 63, 64, 67, 68, 71, 77, 77, 82, 83, 84, 85, 87, 87, 92, 94, 94, 96, 99, 101, 101, 106, 107, 107, 116, 121, 145, 146, 239, 240, 297, 327, 336, 338], "ζ = 1/4*": [15, 16, 26, 41, 42, 47, 48, 55, 62, 62, 62, 64, 67, 72, 75, 79, 79, 82, 83, 85, 86, 87, 91, 92, 94, 99, 99, 101, 102, 105, 106, 109, 117, 121, 145, 146, 238, 241, 296, 319, 336, 343], "ζ = 1/2": [26, 31, 32, 33, 43, 48, 52, 55, 57, 60, 63, 64, 66, 71, 76, 76, 79, 79, 85, 85, 85, 88, 88, 91, 96, 99, 102, 102, 102, 103, 105, 111, 117, 121, 145, 146, 238, 241, 299, 307, 336, 346]}}, "density_of_states": {"bin_width_cm-1": 20, "percent_of_modes": [1, 4, 14, 19, 24, 14, 0, 5, 0, 0, 0, 4, 0, 0, 1, 4, 4, 1], "percent_imaginary": 5.6}, "mean_frequency_cm-1": null, "zero_point_energy_meV_per_atom": null, "vibrational_entropy_J_per_K_mol_atoms": null, "isochoric_heat_capacity_J_per_K_mol_atoms": null}, "structure": {"cell": {"a": 8.034, "b": 6.759, "c": 9.853, "beta": 107.74}, "sites": [["Ba", "2e", 0.219, 0.25, 0.4274], ["Ba", "2e", 0.2627, 0.25, 0.9439], ["Al", "2e", 0.7522, 0.25, 0.8092], ["Te", "2e", 0.8994, 0.25, 0.0804], ["Te", "2e", 0.9233, 0.25, 0.6253], ["Te", "4f", 0.4914, 0.5085, 0.7346]], "relaxed_in": "r²SCAN+rVV10", "starting_structure": "a calculated one from the Alexandria database"}, "ground_state": {"method": "r²SCAN+rVV10", "program": "our DFT code", "energy_above_hull_meV_per_atom": 17, "magnetic_order": "none"}, "notes_on_the_results": {"notes": ["The imaginary modes weren't calculated again with more k-points, although too few can make one where the bands are steep.", "There are imaginary modes at 4 of the 8 wavevectors that were calculated. The lowest calculated mode is 106i cm⁻¹ at q = (0, 1/2, 1/2). It has 95% of its kinetic energy on Te, and moves the atoms mostly along b. Te moves furthest. So the crystal, as calculated, would distort at 0 K, unless zero-point motion prevents it. Heat can make such a structure stable, which harmonic phonons can't show.", "The sums over the modes don't count as values, since they need every mode to be real. With every imaginary mode, which is 5.6% of all, taken as a real one of the same size, the sums over the zone give a mean frequency of 110 cm⁻¹, a zero-point energy of 20.5 meV per atom, and at 298 K an entropy of 46.2 and a heat capacity of 24.1 J/(K·mol of atoms). The lowest gap in the spectrum runs from 123 to 140 cm⁻¹."]}, "run_times": {"this_property": ["Our DFT code, r²SCAN+rVV10 single point, 110 runs: from 22 s (14 atoms, 96 k-points) to 71 s (28 atoms, 48 k-points) on 16 vCPUs, summing to 85 min.", "phonopy, phonon spectrum and thermal properties from given force constants (14 atoms): 2 s on 4 vCPUs (AMD EPYC).", "phonopy, phonon density of states from given force constants (14 atoms): 2 s on 4 vCPUs (AMD EPYC).", "phonopy, phonon dispersion from given force constants (14 atoms): 2 s on 4 vCPUs (AMD EPYC).", "Together these used 23 vCPU-hours."]}}